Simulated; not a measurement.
{"formula": "La2NiPt", "space_group": "Amm2", "property": "Bader charges", "method": {"name": "r²SCAN, with Bader's analysis of the density", "program": "our DFT code", "known_error": "In our tests on over 100 crystals, our DFT code's and VASP's mean charges of an element differed by 0.01 e in the median, and by about 0.3 e at most, in perchlorates, where our DFT code's match a calculation with all the electrons."}, "notes": ["Sites are numbered by element in the order of the structure's list, and are given only where an element's atoms differ by 0.05 e or more.", "A Bader charge is not an oxidation state: in a salt it's usually smaller, and in an alloy it also counts how the atoms share the space.", "Our own script averages the atoms' charges, and gives any maximum of the density on a bond between two like atoms of a non-metal or metalloid to those atoms.", "Electrons between the atoms, as in an electride, count as an atom's unless the density has a maximum there.", "The values leave out spin–orbit coupling."], "structure": {"cell": {"a": 4.456, "b": 3.962, "c": 10.948}, "sites": [["La", "2a", 0, 0, 0], ["La", "2b", 0.5, 0, 0.2716], ["Ni", "2a", 0, 0, 0.7201], ["Pt", "2b", 0.5, 0, 0.5555]], "relaxed_in": "r²SCAN", "starting_structure": "a calculated one from the Materials Project"}, "values": {"mean_charges_e": {"La": 1.34, "Ni": -1.03, "Pt": -1.64}, "charges_of_unlike_sites_e": {"La1": 1.37, "La2": 1.31}, "mean_basin_volumes_Å3": {"La": 23.0, "Ni": 22.2, "Pt": 28.5}}, "ground_state": {"method": "r²SCAN", "program": "our DFT code", "energy_above_hull_meV_per_atom": 8, "magnetic_order": "none"}, "run_times": {"this_property": ["Our DFT code, r²SCAN single point with Bader charges (4 atoms, 2,160 k-points): 57 s on 4 vCPUs (AMD EPYC)."]}}